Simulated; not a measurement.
{"formula": "Ba2AgZn3Ga4", "space_group": "P-4m2", "property": "Bader charges", "method": {"name": "r²SCAN, with Bader's analysis of the density", "program": "our DFT code", "known_error": "In our tests on over 100 crystals, our DFT code's and VASP's mean charges of an element differed by 0.01 e in the median, and by about 0.3 e at most, in perchlorates, where our DFT code's match a calculation with all the electrons."}, "notes": ["Sites are numbered by element in the order of the structure's list, and are given only where an element's atoms differ by 0.05 e or more.", "A Bader charge is not an oxidation state: in a salt it's usually smaller, and in an alloy it also counts how the atoms share the space.", "Our own script averages the atoms' charges, and gives any maximum of the density on a bond between two like atoms of a non-metal or metalloid to those atoms.", "Electrons between the atoms, as in an electride, count as an atom's unless the density has a maximum there."], "values": {"mean_charges_e": {"Ba": 1.23, "Ag": -0.51, "Zn": -0.25, "Ga": -0.3}, "charges_of_unlike_sites_e": {"Zn1": -0.15, "Zn2": -0.31}, "mean_basin_volumes_Å3": {"Ba": 26.3, "Ag": 23.1, "Zn": 19.9, "Ga": 22.1}}, "structure": {"cell": {"a": 4.551, "c": 10.797}, "sites": [["Ba", "2g", 0, 0.5, 0.2509], ["Ag", "1a", 0, 0, 0], ["Zn", "1b", 0.5, 0.5, 0], ["Zn", "2g", 0, 0.5, 0.6264], ["Ga", "1c", 0.5, 0.5, 0.5], ["Ga", "1d", 0, 0, 0.5], ["Ga", "2g", 0, 0.5, 0.8745]], "relaxed_in": "r²SCAN", "starting_structure": "a calculated one from the Alexandria database"}, "ground_state": {"method": "r²SCAN", "program": "our DFT code", "energy_above_hull_meV_per_atom": 50, "magnetic_order": "none"}, "run_times": {"this_property": ["Our DFT code, r²SCAN single point with Bader charges (10 atoms, 384 k-points): 41 s on 4 vCPUs (AMD EPYC)."]}}